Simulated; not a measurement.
{"formula": "KYbBi", "space_group": "P4/nmm", "property": "a calculation that gave no result", "of": {"calculation": "an absorption spectrum with spin–orbit coupling", "settings": {"gap": "HSE06", "wavelength": 589, "thickness": 500}}, "method": {"name": "an absorption spectrum with spin–orbit coupling, for the crystal as relaxed in r²SCAN+rVV10", "program": "dft"}, "notes": ["The remaining notes are on the crystal's structure and ground state.", "r²SCAN binds trivalent Yb too weakly, by about 0.6 eV for each Yb atom beyond its usual error, and divalent YbCl₂ by 0.4, in our tests against measurement. It also puts Yb's filled 4f levels too high, which narrows the gap of a compound of divalent Yb or closes it.", "The ground state's two gaps alone don't show whether spin–orbit coupling has inverted the bands.", "Without spin–orbit coupling, the gap in r²SCAN+rVV10 of a compound of Pb, Bi or Po can be far wider than the real one, as it is in PbTe and Bi₂Te₃.", "With spin–orbit coupling a gap in r²SCAN+rVV10 is usually too narrow, unless the bands are inverted, so it needn't be nearer the real one than the gap without."], "structure": {"origin_choice": 2, "cell": {"a": 5.265, "c": 8.47}, "sites": [["K", "2c", 0.25, 0.25, 0.3648], ["Yb", "2a", 0.75, 0.25, 0], ["Bi", "2c", 0.25, 0.25, 0.788]], "relaxed_in": "r²SCAN+rVV10", "starting_structure": "a calculated one from the Open Quantum Materials Database"}, "ground_state": {"method": "r²SCAN+rVV10", "program": "dft", "energy_above_hull_meV_per_atom": 3, "magnetic_order": "none"}, "notes_on_the_results": {"notes": ["With spin–orbit coupling r²SCAN's bands have no gap, against 0.19 eV without it, and a metal's spectrum with the coupling hasn't been set up here."]}, "run_times": {"this_calculation": ["r²SCAN single point, 2 runs (6 atoms): 7 s (36 k-points) and 11 s (150 k-points) on 4 vCPUs (Intel Xeon).", "r²SCAN single point with band energies, 2 runs (6 atoms, 100 k-points): 16 s (bands at 34 k-points) and 25 s (bands at 79 k-points) on 4 vCPUs (Intel Xeon).", "r²SCAN+SOC single point with band energies (6 atoms, 64 k-points, with a search for the band edges over many further k-points): 9 s on 16 vCPUs (Intel Xeon).", "Together these used 6.3 vCPU-minutes."]}}